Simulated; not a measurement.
{"formula": "HfZrAu", "space_group": "I4mm", "property": "surface energy and work function", "of": {"face": "(1 0 1)", "terminations": ["Au, with Hf at 1.10 Å beneath it as cut", "Zr, with Hf at 1.01 Å beneath it as cut"]}, "method": {"name": "r²SCAN on a slab", "program": "dft", "known_error": "In our r²SCAN tests, work functions were 0.2 eV too low on average and up to 0.7 (37 faces of 16 crystals), and five elements' mean surface energies within 21% of measurement; compounds' are untested."}, "notes": ["The surface stress is rough: in our test on one face of a metal, it went from 0.8 to 1.9 N/m with the mesh and the thickness.", "The cut breaks 10.1 Hf–Au (2.91 Å), 10.1 Hf–Zr (3.11 Å), 10.1 Zr–Au (3.05 Å), 5.1 Au–Au (3.26 Å), 5.1 Hf–Hf (3.26 Å) and 5.1 Zr–Zr (3.26 Å) bonds per nm², for the two new faces together.", "The slab's two sides differ, so its energy and stress are their means, and any pair of numbers is in the order of the terminations.", "The slab is bare and stoichiometric. A learned potential (PET-OMat) chose its cut and starting positions, from which r²SCAN relaxed it, with its middle held. A reconstruction may have been missed, and no other thickness was tried.", "The values leave out spin–orbit coupling."], "values": {"mean_surface_energy_J_per_m2": 2.05, "work_function_eV": [4.26, 3.55], "mean_tensile_surface_stress_averaged_over_directions_N_per_m": 1.8, "outer_atoms_move_out_from_slab_middle_A": [{"Au": -0.14}, {"Zr": -0.2}]}, "structure": {"cell": {"a": 3.265, "c": 11.677}, "sites": [["Hf", "2a", 0, 0, 0], ["Zr", "2a", 0, 0, 0.3218], ["Au", "2a", 0, 0, 0.6512]], "relaxed_in": "r²SCAN", "starting_structure": "a calculated one from the Open Quantum Materials Database", "slab": {"atoms": 15, "thickness_A": 15.7, "surface_cell": {"a": 3.26, "b": 6.28, "gamma": 105.1}}}, "ground_state": {"method": "r²SCAN", "program": "dft", "energy_above_hull_meV_per_atom": 0, "magnetic_order": "none"}, "notes_on_the_results": {"notes": ["Another cut of this face gives 2.04 J/m², as the mean of its two sides."]}, "run_times": {"this_property": ["The learned potential PET-OMat, first guess at the structure, which DFT may not use (3 atoms): 7 s on 4 vCPUs (AMD EPYC).", "The learned potential PET-OMat, screening and relaxations of candidate slabs, 3 runs (at most 112 atoms): from 26 s (1 face) to 91 s (13 faces) on 16 vCPUs (AMD EPYC), summing to 2.5 min.", "r²SCAN relaxation in a fixed cell, 5 runs (cell with vacuum): from 60 s (9 atoms, 144 k-points, 3 steps) to 8.6 min (18 atoms, 60 k-points, 7 steps) on 16 vCPUs, summing to 25 min.", "r²SCAN single point, 4 runs: from 82 s (9 atoms, 289 k-points, cell with vacuum) to 3.0 min (3 atoms, 3,213 k-points) on 4 vCPUs (Intel Xeon), summing to 8.8 min.", "r²SCAN single point, 5 runs: from 47 s (6 atoms, 12×12×12 k-mesh) to 2.8 min (18 atoms, 119 k-points, cell with vacuum) on 16 vCPUs (AMD EPYC), summing to 10 min.", "Together these used 11 vCPU-hours.", "These runs were for 5 cuts of its faces together."]}}